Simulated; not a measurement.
{"formula": "GdTi0.75Fe0.25O3", "space_group": "Pnma", "property": "random alloy", "of": {"alloy": "GdTi1-xFexO3", "x": 0.25}, "method": {"name": "r²SCAN+U (U = 1.4 eV on Ti and 2.5 eV on Fe) on a special quasirandom cell of 80 atoms, at 0 K and without the entropy of mixing; the gap is HSE06's without spin–orbit coupling, from that cell's highest filled level to its lowest empty one", "program": "The DFT code, and icet 4.0 for the arrangement", "known_error": "In our tests on 44 magnetic insulators of 3d metals, HSE06 missed the measured gap, mostly an edge of absorption, by 0.7 eV on average, and was usually too wide."}, "notes": ["The gap is that of one small arrangement, whose outermost levels may lie on a few atoms, so it can differ in a larger cell.", "In our tests two codes' mixing energies differed by up to 1.3 meV per atom, which here would be 0.03 eV in the interaction parameter.", "r²SCAN+U can choose the wrong magnetic order for an end member, or give one to a crystal that really has none.", "The cell holds only 4 Fe atoms, so it is a rough stand-in for a random alloy.", "The distances are means over each shared site's 6 nearest atoms.", "The formation energy is relative to ferromagnetic hcp Gd, Ti's fitted energy, Fe's fitted energy and O₂'s fitted energy."], "caution": "Some of these results are doubtful; see the notes after them.", "values": {"band_gap_eV": 1.61, "mixing_energy_meV_per_atom": -30.1, "interaction_parameter_eV_per_shared_site": -0.803, "formation_energy_eV_per_atom": -3.395, "net_spin_moment_μB_per_atom": 1.1, "mean_sizes_of_spin_moments_in_atomic_spheres_μB": {"Gd": 6.84, "Ti": 0.45, "Fe": 3.41}, "density_g_per_cm3": 7.15, "volume_Å3_per_atom": 11.84, "volume_above_vegards_law_percent": 0.5, "mean_nearest_neighbour_distances_Å": {"Ti–O": 2.03, "Fe–O": 2.12}}, "structure": {"cell": {"a": 5.689, "b": 7.732, "c": 5.384}, "sites": [["Gd", "4c", 0.0698, 0.25, 0.4817], [{"Ti": 0.75, "Fe": 0.25}, "4a", 0, 0, 0], ["O", "4c", 0.4618, 0.25, 0.6126], ["O", "8d", 0.1962, 0.5566, 0.6913]], "relaxed_in": "r²SCAN+U", "starting_structure": "one between the relaxed GdTiO3 and GdFeO3, both begun in the structure of GdTiO3, which is a calculated one from the Materials Project"}, "ground_state": {"method": "r²SCAN+U", "program": "dft", "energy_above_hull_meV_per_atom": 78}, "notes_on_the_results": {"notes": ["Those differ slightly, which adds to the error of any difference between the runs, and can by itself fail a check.", "Among measured and predicted phases the hull is of Gd2Ti2O7 (Fd-3m), Gd2TiO5 (Pnma) and Fe, and lies 108 meV per atom below the end members in this structure, from which the mixing energy is taken.", "The cell's spins were started in the ferrimagnetic order that was found for GdTiO3, with its ions' orbitals filled as in the end members. Another cell, which was started in GdFeO3's order, gave a mixing energy of −28.2 meV per atom, at x = 0.25. No other start was tried, so a lower state may exist, and a real alloy's spins may be disordered. The mixing energy is taken from each end member's own lowest state, which for GdFeO3 is antiferromagnetic.", "Of its spins, 8 of the 8 on Ti and 4 of the 4 on Fe ended against the net moment, and none had turned over.", "The structure is the supercell's average, in GdTiO3's symmetry, and the atoms lie up to 0.18 Å from its sites. A learned potential took the relaxation's first steps, and DFT finished it.", "The lowest calculated mixture of competing phases rests on the fitted energy of Fe, with which that metal's compounds are usually off by 0.1 eV for each of its atoms, and seldom by over 0.3. Alloys and other metal-rich compounds of Fe are left out in r²SCAN+U, and one of them might lower the mixture."]}, "run_times": {"this_property": ["r²SCAN+U single point, 27 runs (20 atoms, spin-polarised): from 12 s (24 k-points, light settings) to 42 s (180 k-points) on 4 vCPUs, summing to 11 min.", "r²SCAN+U single point, 18 runs (spin-polarised): from 9 s to 32 s (both of those: 20 atoms, 36 k-points, light settings) on 16 vCPUs, summing to 5.0 min.", "r²SCAN+U search for the lowest filling of the orbitals, 3 runs (20 atoms, 18 k-points, spin-polarised, light settings): 18 s to 3.8 min each on 4 vCPUs, summing to 6.1 min.", "r²SCAN+U relaxation, 2 runs (20 atoms, spin-polarised): 14 s (36 k-points, 6 steps) and 60 s (90 k-points, 8 steps) on 16 vCPUs.", "r²SCAN+U single point with band energies, 3 runs (20 atoms, 180 k-points, spin-polarised): from 13 s (bands at 10 k-points) to 26 s (bands at 73 k-points) on 16 vCPUs (AMD EPYC), summing to 56 s.", "The learned potential PET-OMat, first guess at the structure, which DFT may not use (20 atoms): 9 s on 4 vCPUs (AMD EPYC).", "r²SCAN+U single point, 27 runs (20 atoms, spin-polarised): from 11 s to 43 s (both of those: 36 k-points, light settings) on 4 vCPUs, summing to 15 min.", "r²SCAN+U single point, 22 runs (spin-polarised): from 6 s (20 atoms, 36 k-points, light settings) to 27 min (80 atoms, 48 k-points) on 16 vCPUs, summing to 43 min.", "r²SCAN+U relaxation, 5 runs (spin-polarised): from 20 s (20 atoms, 36 k-points, 6 steps) to 32 min (80 atoms, 3×3×3 k-mesh, 7 steps) on 16 vCPUs, summing to 35 min.", "r²SCAN+U single point with band energies, 5 runs (spin-polarised): from 39 s (20 atoms, 180 k-points, bands at 5 k-points) to 43 min (80 atoms, 48 k-points, bands at 60 k-points) on 16 vCPUs, summing to 97 min.", "The learned potential PET-OMat, relaxations of the shaken end members, with the choice of their supercell, 2 runs (80 atoms): 25 to 26 s each on 4 vCPUs (AMD EPYC).", "icet and the learned potential PET-OMat, search for a special quasirandom structure, and its relaxation to start DFT from, 2 runs (80 atoms): 36 to 39 s each on 4 vCPUs (AMD EPYC).", "r²SCAN+U relaxation, unconverged, 3 runs (80 atoms, 3×3×3 k-mesh, spin-polarised): from 23 min (7 steps) to 55 min (6 steps) on 16 vCPUs (Intel Xeon), summing to 2.0 h.", "r²SCAN+U relaxation (80 atoms, 3×3×3 k-mesh, spin-polarised, 3 steps): 2.5 h on 16 vCPUs (Intel Xeon).", "HSE06 single point with band energies (80 atoms, 8 k-points, bands at 1 k-point, spin-polarised): 13 min on 32 vCPUs (Intel Xeon).", "Together these used 130 vCPU-hours.", "Its runs, timed or not, include those on its pure end members."]}}